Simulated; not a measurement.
{"formula": "Ba3SbO6", "space_group": "P2_1/c", "property": "orbital make-up of the electronic states", "method": {"name": "r²SCAN, with Löwdin's projections of the states", "program": "our DFT code", "known_error": "In our tests on 61 crystals, our DFT code and VASP agreed within 0.05 eV on a centre and 1 point on a share nine times in ten, but another choice of orbitals often changes a share by 10 to 60% of itself, and typically moves a centre by 0.1 eV, or by 0.3 for an early metal's d and 0.7 for a metal's p."}, "notes": ["Our DFT code projects the states on free atoms' orbitals, made orthogonal by Löwdin's method, and our own script averages over energy, so counts and shares are approximate.", "A shell's centre is the mean energy of the middle 80% of its filled states, over all its element's atoms, and its marks are the means around their 10% and 90% points. Its count includes its share of the bonds, so a formally empty shell has one too.", "What a shell has below the lowest energy that is counted, as in the 2s bands of N, O and F, is left out, so its count can be short.", "Energies are from the Fermi level, and states are counted down to −12 eV, or −17 for Ba 5p and Sb 5s. A shell may have gaps between its marks, so its centre is a mean and needn't be a level. Weight in a distant band can pull a mark far out, and the centre too.", "Densities of states are of both spins, and are converged to about 5%, except beside narrow peaks and in dips. Those at the Fermi level are averaged over about 0.1 eV, so beside a steep edge they take in its tail.", "The rest of the states lies in shells that aren't named, such as most elements' outer s, or in no orbital, as between the atoms. Most metals' empty p shells aren't projected on, so their neighbours' counts and shares take in part of that weight.", "The empty d shell of Ba is projected on for the shares, and not for the counts.", "The d shell of Ba is wide enough to take in part of the neighbours' states, so its weight at the Fermi level can be too high.", "These states are calculated without spin–orbit coupling, which would split Ba 5p and Sb 5p.", "The remaining notes are on the crystal's structure and ground state.", "Without a U, r²SCAN can turn an insulating oxide or halide with moments into a metal.", "r²SCAN can give a metal moments that are too large, or that the real one lacks, and can choose the wrong order."], "caution": "The crystal's structure or ground state is in some doubt; see the notes after the results.", "structure": {"cell": {"a": 6.218, "b": 6.374, "c": 10.77, "beta": 124.87}, "sites": [["Ba", "2a", 0, 0, 0], ["Ba", "4e", 0.2614, 0.0395, 0.7475], ["Sb", "2d", 0.5, 0, 0.5], ["O", "4e", 0.1936, 0.0416, 0.2863], ["O", "4e", 0.2851, 0.6802, 0.0405], ["O", "4e", 0.3858, 0.2481, 0.0593]], "relaxed_in": "r²SCAN", "starting_structure": "a calculated one from the Alexandria database"}, "values": {"filled_shells": {"Ba 5p": {"electrons_per_atom": 5.9, "centre_eV": -10.57, "lower_mark_eV": -11.0, "upper_mark_eV": -9.4}, "Sb 5s": {"electrons_per_atom": 0.7, "centre_eV": -6.64, "lower_mark_eV": -8.5, "upper_mark_eV": -6.4}, "Sb 5p": {"electrons_per_atom": 1.0, "centre_eV": -3.56, "lower_mark_eV": -4.4, "upper_mark_eV": -3.1}, "O 2p": {"electrons_per_atom": 5.2, "centre_eV": -1.48, "lower_mark_eV": -4.2, "upper_mark_eV": -0.4}}, "states_at_the_fermi_level_per_eV_per_atom": 0.34, "mean_states_per_eV_per_atom_in_ranges_from_the_fermi_level": {"−1.5 to 0 eV": 1.32, "−0.3 to 0 eV": 0.76, "0 to 0.3 eV": 0.33, "0 to 1.5 eV": 0.067}, "shares_at_the_fermi_level_percent": {"O 2p": 93, "Ba 5d": 3, "the rest": 3}, "states_at_the_fermi_level_per_eV_per_atom_of_its_element": {"Ba 5d": 0.037, "Sb 5s": 0.0, "Sb 5p": 0.002, "O 2p": 0.53}}, "ground_state": {"method": "r²SCAN", "program": "our DFT code", "energy_above_hull_meV_per_atom": 72, "magnetic_order": "ferromagnetic", "kind_of_order_is_decided_in_this_method": false}, "notes_on_the_results": {"notes": ["Within 1.5 eV of the Fermi level the density of states, per eV and atom and averaged over about 0.1 eV, is highest (1.88) at −0.80 eV. It stays above half of that from −1.38 to −0.23 eV. Within 1.5 eV of the Fermi level it is lowest (0.000) at the upper end of that range.", "The remaining notes are on the crystal's structure and ground state.", "The magnetic order is undecided, since the lowest states are too close to rank with confidence."]}, "run_times": {"this_property": ["Our DFT code, r²SCAN single point with density of states, 2 runs (20 atoms, 144 k-points, 968-point k-mesh for the density of states, spin-polarised): 2.3 to 2.8 min each on 16 vCPUs (AMD EPYC).", "Of these, the runs added for the analysis of the shells (methods run: r²SCAN) used 45 vCPU-minutes.", "Of these, the runs added for the analysis of the Fermi level (methods run: r²SCAN) used 37 vCPU-minutes.", "A calculation may also rest on runs that weren't added for it."]}}